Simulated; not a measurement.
{"formula": "Cs2LiMnO4", "space_group": "Cmc2_1", "property": "orbital make-up of the electronic states", "method": {"name": "r²SCAN+U (U = 1.7 eV on Mn), with Löwdin's projections of the states", "program": "our DFT code", "known_error": "In our tests on eleven compounds of Cr to Ni, VASP's U, which acts on other orbitals than our DFT code's, gave the d states 1 to 9 points more of the valence edge, in one made the lowest empty state another band's, and moved the d states' centre up by up to 0.4 eV and the anion's p down by up to 0.6 in the five where those were compared, while another choice of orbitals often changes a share by 10 to 60% of itself."}, "notes": ["Our DFT code projects the states on free atoms' orbitals, made orthogonal by Löwdin's method, and our own script averages over energy, so counts and shares are approximate.", "A shell's centre is the mean energy of the middle 80% of its filled states, over all its element's atoms, and its marks are the means around their 10% and 90% points. Its count includes its share of the bonds, so a formally empty shell has one too.", "What a shell has below the lowest energy that is counted, as in the 2s bands of N, O and F, is left out, so its count can be short.", "Energies are from the valence-band top, and states are counted down to −12 eV, or −17 for Cs 5p. A shell may have gaps between its marks, so its centre is a mean and needn't be a level. Weight in a distant band can pull a mark far out, and the centre too.", "The U lowers the filled states of the shell that it acts on and raises the empty ones, so these figures depend on its size.", "The shares of the highest filled and the lowest empty state are means over any states that are degenerate with them. Those within 0.3 eV can differ, since a flatter band nearby can outweigh that state.", "The rest of the states lies in shells that aren't named, such as most elements' outer s, or in no orbital, as between the atoms. Most metals' empty p shells aren't projected on, so their neighbours' counts and shares take in part of that weight.", "The empty d shell of Cs isn't projected on, so the other atoms' shares take in part of that weight.", "These states are calculated without spin–orbit coupling, which would split Cs 5p.", "The remaining notes are on the crystal's structure and ground state.", "In our tests on oxides, the gap in r²SCAN with a U missed measured ones by 0.5 eV on average, and was about as often too wide as too narrow.", "r²SCAN+U can choose the wrong magnetic order, or give one to a crystal that really has none."], "caution": "The crystal's structure or ground state is in some doubt; see the notes after the results.", "structure": {"cell": {"a": 5.985, "b": 12.121, "c": 8.179}, "sites": [["Cs", "4a", 0, 0.0707, 0], ["Cs", "4a", 0, 0.3934, 0.1406], ["Li", "4a", 0, 0.2079, 0.4192], ["Mn", "4a", 0, 0.3017, 0.7005], ["O", "4a", 0, 0.1647, 0.6525], ["O", "4a", 0, 0.3611, 0.5121], ["O", "8b", 0.2339, 0.3366, 0.8036]], "relaxed_in": "r²SCAN+U (U = 1.7 eV on Mn)", "starting_structure": "a calculated one from the Materials Project"}, "values": {"filled_shells": {"Cs 5p": {"electrons_per_atom": 5.9, "centre_eV": -7.79, "lower_mark_eV": -8.3, "upper_mark_eV": -7.0}, "Mn 3d": {"electrons_per_atom": 4.8, "centre_eV": -4.23, "lower_mark_eV": -5.5, "upper_mark_eV": -0.9}, "O 2p": {"electrons_per_atom": 5.0, "centre_eV": -2.76, "lower_mark_eV": -4.6, "upper_mark_eV": -1.1}}, "shares_within_0.3_eV_of_the_valence_band_top_percent": {"O 2p": 63, "Mn 3d": 32, "the rest": 5}, "shares_within_0.3_eV_of_the_conduction_band_bottom_percent": {"Mn 3d": 50, "O 2p": 42, "the rest": 8}, "shares_of_the_highest_filled_state_percent": {"O 2p": 66, "Mn 3d": 30, "the rest": 4}, "shares_of_the_lowest_empty_state_percent": {"Mn 3d": 51, "O 2p": 39, "the rest": 9}}, "ground_state": {"method": "r²SCAN+U", "program": "our DFT code", "energy_above_hull_meV_per_atom": 0, "magnetic_order": "antiferromagnetic", "kind_of_order_is_decided_in_this_method": false}, "notes_on_the_results": {"notes": ["The highest energy at which Cs 5p holds most of the states is −7.20 eV, and the next band begins 1.65 eV above that.", "The remaining notes are on the crystal's structure and ground state.", "The magnetic order is undecided, since the lowest states are too close to rank with confidence.", "The gap depends on the order: in r²SCAN+U and on the same k-points, another state, with a net moment of 2.0 μB per formula unit, has a gap that is 0.06 eV narrower.", "The electrons with a U may settle in several states, and this is the lowest that a search found in this cell."]}, "run_times": {"this_property": ["Our DFT code, r²SCAN+U single point with density of states (16 atoms, 75 k-points, 847-point k-mesh for the density of states, spin-polarised): 2.1 min on 16 vCPUs (AMD EPYC)."]}}